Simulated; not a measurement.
{"material": "amorphous SiO₂/largely crystalline HfO₂ with an oxide layer of 75% Dy and 25% Sc", "family": "dipole layers between amorphous silica and largely crystalline hafnia", "design": {"dopant": "Sc", "codopant": "Dy", "share": 75}, "added_cations_1e14_per_cm2": {"Dy": 5.44, "Sc": 1.81}, "method": "Learned potentials made this structure. NEP89 quenched the two films, and PET-MAD relaxed them, and then, with every mass set to 25 u, melted the middle of the stack at 5000 K, held it at 3200 K for 4.5 ps, cooled it to 1400 K in 9 ps and then to 100 K, and relaxed it. r²SCAN in our DFT code at 500 eV (PAW, Γ point, dipole correction) then relaxed it for up to 12 steps, towards 0.12 eV/Å. Atoms tagged 0 stayed where the potentials put them, and those tagged 2 moved as one body. The undoped stacks' and crystalline oxides' values were calculated beforehand in our DFT code, with the same PAW files. A threshold shift is the vacuum step of a blank, which is the same stack with a layer of HfO₂, less this stack's. The learned potential is poor for open 4f shells, so it melted Y in place of Dy, and only the DFT relaxation tells the two apart. There Dy is trivalent, with its 4f electrons held in the core, so their levels are left out of the gap.", "check_against_measurements": "This method missed its check: for six elements, differences between mean shifts were 0.32 V off, where 0.25 was allowed and predicting no change gives 0.44. That supports a large change's direction, and not its size. The other quantities are unchecked. Measured with Dy alone, in other stacks: about −0.25 V from a 1 nm cap, of which an unknown share reached the interface (Van Elshocht et al., Journal of Vacuum Science and Technology B 27, 209, 2009). Measured with Sc alone, in other stacks: −0.05 V for a whole film of its oxide, with fixed charge taken out (Adachi et al., ECS Transactions 11(4), 157, 2007).", "limits": "There is no silicon channel, gate metal or fixed charge, and the layer was put at the interface by hand. The potentials have no explicit long-range electrostatics. PET-MAD's energies favour large dipoles more than r²SCAN's do, so it probably exaggerates differences between layers. The slab's free faces can set its gap. The melt's height is fixed by an assumed volume for each oxide, which the added thickness mostly repeats.", "note": "This is one small glass. Its step scatters from glass to glass by 0.6 to 1.2 V, depending on the layer, so only the mean of many is a prediction. A state's shares are as our DFT code divides it among the atoms, and another division would give other shares.", "caution": "Some of these results are doubtful; see the notes after them.", "zero_of_the_shifts": "The blank only adds HfO₂ to HfO₂, which should shift nothing, yet its vacuum step lies 0.26 ± 0.05 V from that of the stack with no layer, for an unknown cause. So the zero of these shifts is unsure by about that much, and those from the blank were mostly more negative than the measured ones.", "threshold_shift_of_all_cells_V": {"mean": -0.432, "standard_error": 0.078, "cells": 127, "mean_from_the_stack_with_no_layer": -0.169}, "r2SCAN": {"vacuum_step_hafnia_less_silica_eV": -0.661, "slab_gap_eV": 3.985, "highest_filled_state_shares": {"O": 0.96, "Si": 0.0, "Hf": 0.04, "Sc": 0.0, "Dy": 0.0}, "lowest_empty_state_shares": {"O": 0.34, "Si": 0.02, "Hf": 0.07, "Sc": 0.48, "Dy": 0.09}, "threshold_shift_V": -1.028, "largest_force_left_eV_per_angstrom": 0.303, "dopants": {"Dy": {"effective_coordination_number": 5.46, "oxygen_bond_angstrom": 2.277, "share_of_its_oxygens_on_Si": 0.39, "share_of_its_oxygens_on_Hf": 0.57}, "Sc": {"effective_coordination_number": 5.29, "oxygen_bond_angstrom": 2.102, "share_of_its_oxygens_on_Si": 0.27, "share_of_its_oxygens_on_Hf": 0.73}}, "Si_O_Si_bridges": 43, "oxygens_on_one_Si": 10, "O_O_bonds": 0}, "structure_from_the_learned_potentials": {"cell_angstrom": [10.5, 10.5, 29.0], "elements": "O O O O O O O O O Si O O Si Si O Si Si Si O O O O O O O Si O O O O O Si O O O O O O O O O O Si Si Si O Si O O O Si O O O Si Si O O Si Si Si O Si O Si Si O O Si O Si Si O Hf O O O O O O O Hf Hf O O O Hf Hf O Hf O O O Hf Hf O Hf O O O Hf O O O O O O Hf O O O O Hf O O Hf O Hf Hf O O O O Hf O Hf O O O O O Hf O Hf Hf O Hf Hf O Hf O Hf O O O Sc O Dy O Dy O Sc O Dy Dy Dy O O Dy O O O O O", "tags": "10010001001010111010110111011000110111100011001000000010111011111011000022212112122111212112221111111212121121222111112212211211122222122122212211111111111111111111", "positions_angstrom": [[2.336, 2.621, 10.35], [7.977, 2.748, 6.893], [0.426, 9.484, 7.476], [3.997, 9.221, 15.331], [2.584, 2.646, 5.766], [4.185, 0.449, 6.227], [9.515, 9.741, 5.289], [1.762, 5.787, 9.999], [2.039, 4.202, 7.792], [7.746, 1.691, 8.089], [1.144, 8.545, 11.067], [6.371, 1.012, 7.632], [2.866, 1.378, 9.451], [0.568, 9.525, 5.849], [1.342, 9.571, 15.502], [5.448, 5.62, 9.58], [1.458, 5.744, 11.622], [9.56, 9.828, 8.263], [5.979, 10.131, 10.475], [1.297, 8.131, 5.352], [8.412, 5.846, 10.296], [4.501, 1.534, 9.457], [8.597, 4.931, 5.652], [8.905, 8.151, 11.248], [7.279, 1.922, 9.646], [2.213, 2.895, 11.972], [0.085, 3.268, 6.264], [8.058, 6.61, 12.986], [5.892, 7.25, 9.714], [8.351, 9.051, 7.508], [9.152, 0.88, 8.093], [5.559, 10.349, 6.885], [3.667, 3.378, 12.602], [10.441, 6.23, 11.929], [2.138, 6.81, 7.528], [2.414, 0.121, 10.34], [9.82, 9.873, 9.826], [5.804, 2.32, 11.649], [1.286, 4.197, 12.063], [9.245, 4.48, 8.236], [2.243, 1.184, 7.918], [7.773, 6.522, 7.603], [8.92, 6.545, 11.645], [5.532, 8.917, 15.053], [9.147, 3.828, 6.728], [1.614, 5.299, 5.469], [5.174, 3.771, 12.167], [8.038, 7.598, 5.266], [1.598, 0.23, 5.516], [6.657, 4.666, 8.863], [1.607, 3.85, 6.274], [4.051, 5.562, 8.786], [10.165, 6.702, 6.632], [6.602, 9.758, 5.745], [5.888, 1.338, 10.309], [1.216, 6.734, 6.192], [1.597, 1.77, 12.915], [2.903, 9.382, 12.758], [5.251, 8.802, 9.662], [2.69, 1.112, 6.349], [5.662, 5.739, 14.602], [2.423, 6.534, 12.622], [10.182, 9.189, 11.213], [3.815, 8.521, 10.359], [2.624, 9.264, 11.193], [8.066, 5.465, 8.783], [5.227, 4.917, 11.022], [9.884, 9.962, 12.613], [8.619, 6.443, 6.23], [5.19, 9.317, 8.117], [2.451, 5.576, 8.54], [8.099, 9.102, 5.896], [5.555, 3.799, 21.916], [4.085, 7.3, 23.304], [2.789, 2.053, 23.679], [4.204, 5.508, 19.981], [5.232, 9.049, 23.729], [4.311, 4.045, 17.874], [6.937, 5.488, 20.099], [8.084, 3.801, 21.726], [6.977, 5.564, 15.632], [6.671, 5.549, 22.207], [1.421, 2.052, 22.204], [1.661, 2.036, 20.007], [9.517, 2.008, 19.609], [6.35, 8.828, 16.474], [1.422, 9.051, 22.202], [0.514, 5.568, 18.006], [10.483, 2.049, 23.73], [3.01, 0.255, 19.648], [1.692, 3.742, 18.088], [2.79, 9.054, 23.676], [2.788, 5.555, 23.678], [4.085, 0.299, 23.306], [8.28, 3.706, 19.558], [4.179, 2.045, 19.549], [3.033, 3.787, 19.642], [9.522, 7.075, 17.518], [4.49, 7.268, 18.153], [5.888, 4.542, 13.461], [5.621, 8.993, 18.515], [2.835, 7.301, 21.719], [4.191, 9.064, 19.933], [5.23, 5.549, 23.729], [1.663, 7.276, 18.051], [8.039, 5.552, 23.683], [4.316, 0.066, 17.889], [5.294, 2.08, 17.766], [0.305, 3.802, 21.917], [6.881, 0.242, 18.106], [0.306, 7.302, 21.916], [10.483, 9.051, 23.729], [9.336, 7.301, 23.309], [8.717, 8.924, 15.365], [7.025, 2.056, 20.074], [5.578, 5.552, 18.558], [1.692, 9.054, 20.049], [7.84, 0.241, 16.144], [4.084, 3.799, 23.307], [8.085, 0.301, 21.725], [9.382, 9.02, 19.46], [8.041, 2.053, 23.684], [8.086, 7.3, 21.725], [0.468, 2.047, 18.097], [1.677, 5.542, 19.975], [6.672, 2.051, 22.209], [6.923, 9.032, 20.082], [7.015, 7.172, 18.194], [6.887, 3.864, 18.02], [2.835, 0.301, 21.72], [5.557, 0.301, 21.917], [9.338, 0.3, 23.308], [0.306, 0.301, 21.913], [1.42, 5.553, 22.203], [2.959, 7.323, 19.619], [5.232, 2.05, 23.734], [6.673, 9.051, 22.206], [8.286, 0.346, 19.581], [5.559, 7.3, 21.916], [9.335, 3.8, 23.311], [8.04, 9.053, 23.682], [8.438, 7.229, 19.642], [2.832, 3.801, 21.722], [10.482, 5.551, 23.732], [9.566, 3.659, 17.631], [2.87, 0.357, 16.315], [6.679, 1.925, 16.233], [2.746, 3.954, 16.007], [1.107, 5.37, 16.127], [7.989, 8.799, 13.26], [9.462, 5.482, 19.575], [7.924, 7.312, 16.365], [8.92, 1.546, 15.055], [8.068, 3.514, 16.035], [0.348, 9.018, 17.76], [0.366, 0.767, 14.307], [1.282, 1.932, 16.074], [4.205, 5.565, 15.248], [2.503, 7.929, 14.263], [1.705, 0.31, 18.051], [6.456, 10.014, 14.296], [9.421, 0.436, 17.546], [5.782, 7.443, 14.28], [3.978, 2.041, 16.272]]}, "structure_after_r2SCAN": {"cell_angstrom": [10.5, 10.5, 29.0], "elements": "O O O O O O O O O Si O O Si Si O Si Si Si O O O O O O O Si O O O O O Si O O O O O O O O O O Si Si Si O Si O O O Si O O O Si Si O O Si Si Si O Si O Si Si O O Si O Si Si O Hf O O O O O O O Hf Hf O O O Hf Hf O Hf O O O Hf Hf O Hf O O O Hf O O O O O O Hf O O O O Hf O O Hf O Hf Hf O O O O Hf O Hf O O O O O Hf O Hf Hf O Hf Hf O Hf O Hf O O O Sc O Dy O Dy O Sc O Dy Dy Dy O O Dy O O O O O", "tags": "10010001001010111010110111011000110111100011001000000010111011111011000022212112122111212112221111111212121121222111112212211211122222122122212211111111111111111111", "positions_angstrom": [[2.515, 2.575, 10.27], [7.977, 2.748, 6.893], [0.426, 9.484, 7.476], [3.99, 8.912, 14.929], [2.584, 2.646, 5.766], [4.185, 0.449, 6.227], [9.515, 9.741, 5.289], [1.688, 5.655, 9.95], [2.039, 4.202, 7.792], [7.746, 1.691, 8.089], [1.225, 8.272, 10.632], [6.371, 1.012, 7.632], [2.898, 1.246, 9.432], [0.568, 9.525, 5.849], [1.354, 9.273, 15.204], [5.442, 5.56, 9.577], [1.489, 5.573, 11.571], [9.56, 9.828, 8.263], [6.168, 9.998, 10.453], [1.297, 8.131, 5.352], [8.415, 5.552, 10.363], [4.538, 1.266, 9.43], [8.597, 4.931, 5.652], [9.039, 7.852, 10.832], [7.282, 1.886, 9.651], [2.254, 2.752, 11.871], [0.085, 3.268, 6.264], [8.155, 6.668, 12.915], [5.93, 7.185, 9.728], [8.351, 9.051, 7.508], [9.152, 0.88, 8.093], [5.559, 10.349, 6.885], [3.655, 3.28, 12.641], [10.507, 6.094, 12.0], [2.138, 6.81, 7.528], [2.363, 0.012, 10.298], [9.812, 9.894, 9.806], [5.747, 2.143, 11.611], [1.286, 4.02, 12.005], [9.245, 4.48, 8.236], [2.243, 1.184, 7.918], [7.773, 6.522, 7.603], [9.01, 6.386, 11.591], [5.482, 8.732, 14.447], [9.147, 3.828, 6.728], [1.614, 5.299, 5.469], [5.156, 3.599, 12.083], [8.038, 7.598, 5.266], [1.598, 0.23, 5.516], [6.657, 4.666, 8.863], [1.607, 3.85, 6.274], [4.051, 5.562, 8.786], [10.165, 6.702, 6.632], [6.602, 9.758, 5.745], [5.927, 1.194, 10.276], [1.216, 6.734, 6.192], [1.699, 1.518, 12.663], [2.485, 9.178, 12.717], [5.307, 8.743, 9.645], [2.69, 1.112, 6.349], [5.61, 5.672, 14.242], [2.556, 6.334, 12.446], [10.294, 8.904, 10.949], [3.922, 8.526, 10.429], [2.568, 9.122, 11.14], [8.066, 5.465, 8.783], [5.153, 4.754, 10.952], [9.942, 9.646, 12.317], [8.619, 6.443, 6.23], [5.19, 9.317, 8.117], [2.451, 5.576, 8.54], [8.099, 9.102, 5.896], [5.684, 3.608, 21.178], [4.215, 7.109, 22.565], [2.919, 1.862, 22.94], [4.364, 5.324, 19.186], [5.361, 8.858, 22.991], [4.446, 3.853, 17.107], [7.072, 5.318, 19.33], [8.214, 3.61, 20.988], [6.824, 5.518, 15.358], [6.801, 5.358, 21.468], [1.55, 1.862, 21.465], [1.788, 1.922, 19.284], [9.641, 1.862, 18.918], [6.452, 8.709, 15.77], [1.551, 8.86, 21.463], [0.655, 5.432, 17.25], [10.612, 1.858, 22.992], [3.197, 0.108, 18.943], [1.81, 3.62, 17.306], [2.92, 8.863, 22.938], [2.918, 5.365, 22.939], [4.214, 0.109, 22.568], [8.412, 3.53, 18.831], [4.306, 1.899, 18.851], [3.165, 3.641, 18.887], [9.69, 6.967, 16.772], [4.66, 7.097, 17.414], [5.982, 4.333, 13.304], [5.763, 8.819, 17.809], [2.964, 7.11, 20.98], [4.317, 8.874, 19.213], [5.359, 5.358, 22.99], [1.881, 7.072, 17.281], [8.169, 5.362, 22.944], [4.471, -0.08, 17.21], [5.39, 1.921, 17.046], [0.434, 3.611, 21.178], [7.014, 0.075, 17.44], [0.435, 7.111, 21.178], [10.613, 8.86, 22.991], [9.465, 7.11, 22.57], [8.713, 8.945, 14.641], [7.152, 1.877, 19.359], [5.762, 5.377, 17.732], [1.816, 8.843, 19.295], [7.97, 0.119, 15.568], [4.213, 3.608, 22.568], [8.215, 0.11, 20.986], [9.484, 8.844, 18.866], [8.171, 1.862, 22.945], [8.216, 7.109, 20.986], [0.597, 1.903, 17.405], [1.81, 5.368, 19.23], [6.802, 1.861, 21.47], [7.034, 8.851, 19.377], [7.185, 7.074, 17.468], [7.017, 3.625, 17.313], [2.964, 0.111, 20.982], [5.686, 0.111, 21.178], [9.467, 0.109, 22.569], [0.436, 0.11, 21.174], [1.55, 5.362, 21.464], [3.15, 7.118, 18.881], [5.361, 1.859, 22.995], [6.802, 8.86, 21.468], [8.423, 0.183, 18.894], [5.688, 7.109, 21.177], [9.464, 3.61, 22.572], [8.17, 8.863, 22.943], [8.564, 7.054, 18.922], [2.962, 3.611, 20.984], [10.612, 5.361, 22.993], [9.674, 3.492, 16.86], [2.987, 0.129, 15.681], [6.742, 1.757, 15.517], [2.806, 3.676, 15.226], [1.298, 5.372, 15.333], [7.856, 8.862, 12.61], [9.608, 5.308, 18.798], [8.08, 7.238, 15.602], [9.031, 1.427, 14.463], [8.099, 3.36, 15.311], [0.569, 8.867, 17.328], [0.429, 0.352, 13.901], [1.369, 1.723, 15.465], [4.111, 5.549, 14.781], [2.426, 7.36, 14.339], [1.868, 0.197, 17.43], [6.202, 9.861, 13.56], [9.567, 0.249, 16.913], [5.731, 7.257, 13.696], [4.054, 1.834, 15.561]]}, "notes_on_the_results": {"known_limit": "Where our DFT code holds a lanthanide's 4f shell in the core, it uses pslibrary's PAW files with an added f projector. That projector was set by agreement with VASP, so a repeat in VASP isn't wholly independent. "}, "run_times": ["melt and quench of 2 cells with the learned potential PET-MAD, 64 runs (164 atoms): 2,870 to 5,125 s each on 4 vCPUs (AMD EPYC).", "r²SCAN relaxation in our DFT code, 128 runs (164 atoms): 122 to 1,159 s each on 16 vCPUs (AMD EPYC, Intel Xeon).", "HSE06 single point in our DFT code, 4 runs (164 atoms): 461 to 818 s each on 16 vCPUs (AMD EPYC, Intel Xeon)."]}